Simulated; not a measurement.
{"formula": "KBa2PaSe5", "space_group": "Immm", "property": "band gap", "method": {"name": "HSE06, without phonons or spin–orbit coupling, but for the values that name the coupling", "program": "dft", "known_error": "In our three tests on gaps that end in an empty f level, HSE06 without spin–orbit coupling lay 0 to 1.1 eV above the measured optical gap."}, "notes": ["HSE06's band edges were sought on its k-mesh, at points where the ground state's bands lie at or near their edges, and where its own levels pointed to a narrower gap. So a place that symmetry doesn't fix is usually taken from those bands, and is only rough.", "The change that spin–orbit coupling makes to the gap is from HSE06 made self-consistent with it.", "Coordinates of k are in the reciprocal axes of the conventional cell.", "The remaining notes are on the crystal's structure and ground state.", "Few compounds of Pa have been made, so a missing competing phase is likelier than usual."], "values": {"band_gap_eV": 1.91, "gap_type": "indirect", "valence_top_at": "zone-boundary point k = (0, 0, 1)", "conduction_bottom_at": "near k = (0.33, 0, 0)", "least_direct_gap_eV": 2.09, "least_direct_gap_at": "zone-boundary point k = (0.5, 0, 0.5)", "band_gap_with_spin_orbit_eV": 1.83, "least_direct_gap_with_spin_orbit_eV": 1.92}, "structure": {"cell": {"a": 5.372, "b": 7.806, "c": 15.469}, "sites": [["K", "2a", 0, 0, 0], ["Ba", "4j", 0.5, 0, 0.2901], ["Pa", "2c", 0.5, 0.5, 0], ["Se", "2d", 0.5, 0, 0.5], ["Se", "8l", 0, 0.2392, 0.3687]], "relaxed_in": "r²SCAN+rVV10", "starting_structure": "a calculated one from the Alexandria database"}, "ground_state": {"method": "r²SCAN+rVV10", "program": "dft", "energy_above_hull_meV_per_atom": 66, "band_gap_eV": 1.31, "band_gap_with_spin_orbit_eV": 1.14, "magnetic_order": "none"}, "run_times": {"this_property": ["HSE06 single point with band energies, 2 runs (9 atoms): 65 s (16 k-points, bands at 3 k-points) and 4.1 min (48 k-points, bands at 4 k-points) on 16 vCPUs.", "HSE06+SOC single point with band energies (9 atoms, 16 k-points, bands at 3 k-points): 2.9 min on 16 vCPUs (AMD EPYC).", "Together these used 2.2 vCPU-hours."]}}